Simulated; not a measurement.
{"formula": "C12H4O2S5", "space_group": "P-1", "property": "band gap", "method": {"name": "HSE06, without phonons or spin–orbit coupling, but for the values that name the coupling", "program": "dft", "known_error": ""}, "notes": ["Coordinates of k are in the reciprocal axes of the conventional cell."], "values": {"band_gap_eV": 1.93, "gap_type": "direct", "valence_top_at": "zone-boundary point k = (0, 0, 0.5)", "conduction_bottom_at": "zone-boundary point k = (0, 0, 0.5)", "least_direct_gap_eV": 1.93, "band_gap_with_spin_orbit_eV": 1.93}, "structure": {"cell": {"a": 7.168, "b": 7.641, "c": 10.747, "alpha": 90.34, "beta": 86.43, "gamma": 85.2}, "sites": [["C", "2i", 0.1276, 0.4275, 0.3663], ["C", "2i", 0.149, 0.253, 0.3965], ["C", "2i", 0.1881, 0.149, 0.2879], ["C", "2i", 0.1932, 0.2431, 0.1785], ["C", "2i", 0.22, 0.1355, 0.0678], ["C", "2i", 0.2334, 0.9572, 0.091], ["C", "2i", 0.2658, 0.8552, 0.9812], ["C", "2i", 0.2729, 0.9606, 0.8745], ["C", "2i", 0.3028, 0.8601, 0.7632], ["C", "2i", 0.3217, 0.68, 0.7865], ["C", "2i", 0.3574, 0.5739, 0.6782], ["C", "2i", 0.3648, 0.6758, 0.574], ["H", "2i", 0.1017, 0.5402, 0.4275], ["H", "2i", 0.1364, 0.2041, 0.4907], ["H", "2i", 0.3779, 0.432, 0.6773], ["H", "2i", 0.3893, 0.634, 0.4779], ["O", "2i", 0.0499, 0.8386, 0.2957], ["O", "2i", 0.3926, 0.8381, 0.2934], ["S", "2i", 0.1513, 0.4624, 0.2088], ["S", "2i", 0.2172, 0.9211, 0.2546], ["S", "2i", 0.2433, 0.1817, 0.9119], ["S", "2i", 0.2995, 0.6335, 0.9442], ["S", "2i", 0.3286, 0.8974, 0.6059]], "relaxed_in": "r²SCAN+rVV10", "starting_structure": "a measured one from the Crystallography Open Database"}, "ground_state": {"method": "r²SCAN+rVV10", "program": "dft", "energy_above_hull_meV_per_atom": 327, "band_gap_eV": 1.38, "magnetic_order": "none"}, "notes_on_the_results": {"notes": ["The valence bands are as high at the zone-boundary point k = (0, 0.5, 0), to within 0.01 eV.", "Spin–orbit coupling doesn't change the gap in r²SCAN on this structure, and so is taken not to change HSE06's."]}, "run_times": {"this_property": ["HSE06 single point with band energies (46 atoms, 24 k-points, bands at 4 k-points): 68 s on 32 vCPUs (Intel Xeon).", "r²SCAN single point, 2 runs (46 atoms): 9 s (18 k-points) and 63 s (72 k-points) on 16 vCPUs (Intel Xeon).", "r²SCAN single point with band energies, 2 runs (46 atoms, 18 k-points): 19 s (bands at 15 k-points) and 44 s (bands at 72 k-points) on 16 vCPUs (Intel Xeon).", "r²SCAN+SOC single point with band energies (46 atoms, 18 k-points, with a search for the band edges over many further k-points): 45 s on 16 vCPUs (Intel Xeon).", "Together these used 84 vCPU-minutes.", "Of these, the runs added for a study of the band edges with spin–orbit coupling (methods run: r²SCAN, r²SCAN+SOC) used 48 vCPU-minutes.", "A calculation may also rest on runs that weren't added for it."]}}